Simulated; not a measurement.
{"formula": "C6H6AgBF4N4", "space_group": "Pc", "property": "Seebeck coefficient against doping and temperature", "of": {"carriers": "electrons"}, "method": {"name": "Boltzmann equation at a constant relaxation time, on HSE06's bands with spin–orbit coupling, as our own script fitted them to its levels and r²SCAN's", "program": "The DFT code and BoltzTraP2 26.3.1", "known_error": "In our only tests with gaps over 1 eV in r²SCAN, on three oxides and TiCoSb, whose gaps reach 2.2 eV, it fell short of all 14 measured coefficients, typically by a third. Our checks add no k-points between the lines that a note describes, so a value can occasionally be off by several times what they show, above all where many bands cross near an edge, as in a supercell."}, "notes": ["Each mass is that of one parabolic band with as many electrons and the same conductivity or Seebeck coefficient.", "While one sign of carrier conducts, the coefficient depends on how the relaxation time changes with energy, and not on its length. The second set of values has scattering in proportion to the density of states, which in doped crystals missed measurements by more, nearly always falling short, and sometimes had the wrong sign.", "The highest power factor is sought among the dopings of 10¹⁷ to 10²¹ per cm³ that give the coefficient the carriers' own sign, and leave the Fermi level within 0.5 eV of the gap.", "Doping only moves the Fermi level in the static crystal's bands, which is crude at 10²¹ per cm³. Phonon drag and polarons are left out, and whether the crystal can be so doped or so heated isn't calculated.", "The remaining notes are on the crystal's structure and ground state.", "r²SCAN+rVV10 puts Cu's and Ag's filled d levels too high, so such a compound's gap is typically 0.6 to 1.1 eV too narrow, and can close."], "caution": "Some of these results are doubtful; see the notes after them.", "values": {"net_doping_per_cm3": [1e+18, 1e+19, 1e+20, 1e+21], "seebeck_coefficient_microvolt_per_K": {"300 K": [-690, -491, -292, -92], "600 K": [-738, -540, -341, -141], "900 K": [-761, -562, -363, -160]}, "seebeck_coefficient_with_scattering_by_density_of_states_microvolt_per_K": {"300 K": [-695, -496, -297, -95], "600 K": [-740, -542, -343, -140], "900 K": [-759, -560, -361, -157]}, "seebeck_coefficient_by_axis_microvolt_per_K": {"best conducting": {"300 K": [-687, -488, -289, -88], "600 K": [-734, -536, -337, -137], "900 K": [-756, -558, -359, -156]}, "second": {"300 K": [null, null, null, -122], "600 K": [-767, -569, -370, -166], "900 K": [-787, -589, -390, -185]}, "third": {"300 K": [null, null, null, null], "600 K": [null, null, null, null], "900 K": [null, null, null, null]}}, "conductivity_over_relaxation_time_1e18_per_ohm_m_s": {"300 K": [0.011, 0.11, 1.1, 9.9], "600 K": [0.0097, 0.097, 0.97, 9.1], "900 K": [0.0087, 0.087, 0.87, 8.1]}, "conductivity_over_relaxation_time_by_axis_1e18_per_ohm_m_s": {"best conducting": {"300 K": [0.029, 0.29, 2.9, 26], "600 K": [0.026, 0.26, 2.6, 24], "900 K": [0.023, 0.23, 2.3, 21]}, "second": {"300 K": [null, null, null, 3.4], "600 K": [0.0034, 0.034, 0.34, 3.6], "900 K": [0.0034, 0.034, 0.35, 3.5]}, "third": {"300 K": [null, null, null, null], "600 K": [null, null, null, null], "900 K": [null, null, null, null]}}, "fermi_level_above_the_conduction_band_bottom_eV": {"300 K": [-0.16, -0.1, -0.04, 0.06], "600 K": [-0.35, -0.23, -0.11, 0.04], "900 K": [-0.56, -0.38, -0.2, 0.01]}, "conductivity_mass_in_electron_masses": {"300 K": [2.6, 2.6, 2.6, 2.8], "600 K": [2.9, 2.9, 2.9, 3.1], "900 K": [3.2, 3.2, 3.2, 3.5]}, "seebeck_mass_in_electron_masses": {"300 K": [4.6, 4.6, 4.4, 3.2], "600 K": [3.3, 3.3, 3.3, 2.8], "900 K": [2.6, 2.6, 2.6, 2.2]}, "highest_power_factor_over_relaxation_time_1e10_W_per_m_K2_s": {"300 K": 12, "600 K": 19, "900 K": 22}, "doping_at_that_power_factor_per_cm3": {"300 K": 4e+20, "600 K": 6e+20, "900 K": 7e+20}, "seebeck_coefficient_at_that_power_factor_microvolt_per_K": {"300 K": -181, "600 K": -181, "900 K": -192}, "gap_of_these_bands_eV": 4.59}, "structure": {"cell": {"a": 5.198, "b": 7.634, "c": 12.745, "beta": 115.1}, "sites": [["Ag", "2a", -0.0011, 0.1255, 0.0008], ["B", "2a", 0.0719, 0.4007, 0.5046], ["C", "2a", 0.3153, 0.0122, 0.3551], ["C", "2a", 0.4019, 0.228, 0.7786], ["C", "2a", 0.4366, 0.0473, 0.7817], ["C", "2a", 0.5592, 0.0549, 0.219], ["C", "2a", 0.5689, 0.2364, 0.2126], ["C", "2a", 0.6958, 0.0055, 0.6515], ["N", "2a", 0.2127, 0.1218, 0.8924], ["N", "2a", 0.2678, 0.2665, 0.8453], ["N", "2a", 0.7051, 0.2746, 0.1467], ["N", "2a", 0.7838, 0.129, 0.1086], ["H", "2a", 0.1964, 0.3832, 0.8606], ["H", "2a", 0.2993, 0.1435, 0.3833], ["H", "2a", 0.4584, 0.3278, 0.7325], ["H", "2a", 0.4936, 0.3379, 0.2511], ["H", "2a", 0.7333, 0.1379, 0.6314], ["H", "2a", 0.7487, 0.3931, 0.1221], ["F", "2a", 0.3646, 0.3943, 0.5348], ["F", "2a", 0.9395, 0.5027, 0.9005], ["F", "2a", 0.9574, 0.2332, 0.489], ["F", "2a", 1.0263, 0.4874, 0.5928]], "relaxed_in": "r²SCAN+rVV10", "starting_structure": "a measured one from the Crystallography Open Database"}, "ground_state": {"method": "r²SCAN+rVV10", "program": "dft", "energy_above_hull_meV_per_atom": 224, "magnetic_order": "none"}, "notes_on_the_results": {"notes": ["The bands are r²SCAN's, corrected by a fit to HSE06's own levels at 38 k-points. Near the edges the fit misses a point that is left out of it by about 4 meV, on average.", "The bands have a gap of 4.59 eV, against a gap of 3.65 eV in r²SCAN with spin–orbit coupling.", "Within 0.3 eV of their bottom, the conduction bands have minima at the zone-boundary point k = (0.5, 0, −1) (one valley) and at the zone-boundary point k = (0.5, 0.5, −0.5) (one valley, in one spin–orbit branch, 0.09 eV higher). Here k is in the reciprocal axes of the conventional cell. Valleys with a barrier of under 15 meV between them count as one. Where the coupling parts the spins, a valley that is named for a point may lie beside it. Where two bands cross, the interpolation can make the crossing look like a valley.", "The sums count the calculated bands' states within 1.2 eV of the band edges, with BoltzTraP2's limit on the Fermi function's argument (fd._FD_XMAX) set to 60. For the second set, our script finds the mean squared velocity at each energy in bins of 0.005 meV, on up to eight randomly shifted k-meshes.", "BoltzTraP2 interpolated the bands from 722 k-points that symmetry leaves distinct, and misses further points near the edges by about 1 meV. The crystal's lattice planes lie up to 11.5 Å apart, so each k-point near a band edge was put on a line of 12 across the zone, at right angles to those planes. As a check, the sums were repeated with lines of half as many, and with a Fourier series that is smoother from one line to the next, each time with other random shifts. That changes the given tables of Seebeck coefficients and conductivities by 4% or less, with a coefficient's size taken as at least 86 μV/K and at most 500. Any that it changes by over 5%, or doesn't give, is null, as is an axis's coefficient wherever its conductivity is. So is any mass or power factor that rests on one, or itself changes by over 10%, or whose best doping isn't settled. The values along an axis are null wherever it conducts under 2% as well as the best, since the fit's errors of a few meV can exceed the bands' own dispersion along it.", "The values without an axis are for grains of all orientations side by side. In so low a symmetry the axes are the conductivity's principal ones, which are found anew at each doping and temperature. It can conduct under 5% as well along the third as it does at best, so the coefficient there is of little use.", "The remaining notes are on the crystal's structure and ground state.", "The crystal's relaxation moved far from the starting structure.", "Its volume ends 8% smaller than in the measured structure from which it began. The calculation leaves out thermal and zero-point expansion."]}, "run_times": {"this_property": ["r²SCAN single point (44 atoms, 24 k-points): 29 s on 4 vCPUs (AMD EPYC).", "r²SCAN single point (44 atoms, 105 k-points): 24 s on 16 vCPUs (AMD EPYC).", "r²SCAN single point with band energies, 3 runs (44 atoms, 24 k-points): from 16 s (bands at 17 k-points) to 33 s (bands at 77 k-points) on 16 vCPUs (AMD EPYC), summing to 69 s.", "r²SCAN+SOC single point with band energies, 6 runs (44 atoms, 24 k-points): from 41 s (bands at 8 k-points) to 4.3 min (bands at 69 k-points) on 16 vCPUs (Intel Xeon), summing to 12 min.", "Gaussian-process model of a hybrid's correction to the bands, 3 runs: 2 to 3 s each on 4 vCPUs (AMD EPYC), summing to 7 s.", "HSE06+SOC single point with band energies, 5 runs (44 atoms, 18 k-points, bands at 6 k-points, light settings): 7.3 to 12 min each on 16 vCPUs (Intel Xeon), summing to 50 min.", "r²SCAN+SOC single point with band energies, 7 runs (44 atoms, 24 k-points, bands at 71 k-points): 1.7 to 8.0 min each on 16 vCPUs (Intel Xeon), summing to 23 min.", "BoltzTraP2, band interpolation and Boltzmann transport, 3 runs (44 atoms, 22 bands): from 21 s to 25 s (both of those: 722 irreducible k-points) on 4 vCPUs (AMD EPYC), summing to 68 s.", "BoltzTraP2, band interpolation and search for valleys (44 atoms, 22 bands, 231 irreducible k-points): 3 s on 4 vCPUs (AMD EPYC).", "Together these used 23 vCPU-hours."]}}